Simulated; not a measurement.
{"formula": "Nb2MoO8", "space_group": "P1", "property": "Pockels effect", "method": {"name": "r²SCAN perturbation theory for χ⁽²⁾, the Raman tensors, the Born charges and the vibrations at Γ, in a clamped cell at 0 K and at low optical frequency", "program": "Our DFT code, with our own scripts for combining those by Veithen, Gonze and Ghosez's formula", "known_error": "In our tests on ten bulk crystals with gaps over 1.5 eV in r²SCAN, a main entry was typically 16% from the measured one and 0.6 to 1.3 times it, but three or four times off against films of AlN and GaN, and other entries were rougher."}, "notes": ["r is in Voigt's notation, with x along a, y along b and z normal to both. Symmetry gives the entries that aren't listed, and all change sign in the inverted crystal.", "Each largest value is over all polarisations of the light and directions of the field. The field's sense, which isn't given, is the one that makes r positive, and its parts' signs follow that.", "A field E changes the refractive index n by −n³rE/2.", "The electrons' and the ions' parts are given for the six largest entries only.", "The remaining notes are on the crystal's structure and ground state.", "The gap in r²SCAN is typically 20 to 30% too narrow, by our tests."], "values": {"largest_r_pm_per_V": 7.78, "largest_n3r_pm_per_V": 83.2, "largest_n3r_over_the_permittivity_along_the_field_pm_per_V": 3.54, "of_the_largest_r": {"light_polarised": "at θ = 47° from z and φ = 28° from x", "field": "at θ = 25° from z and φ = 9° from x", "electrons_part_pm_per_V": 1.35, "ions_part_pm_per_V": 6.42, "clamped_permittivity_along_the_field": 32.9, "vibrations_that_give_most": [{"frequency_cm-1": 245, "part_pm_per_V": 1.37, "kinetic_energy": "75% on O and 18% on Nb"}, {"frequency_cm-1": 202, "part_pm_per_V": 1.2, "kinetic_energy": "73% on O, 15% on Mo and 12% on Nb"}, {"frequency_cm-1": 234, "part_pm_per_V": 0.94, "kinetic_energy": "82% on O and 17% on Nb"}]}, "of_the_largest_n3r_over_the_permittivity": {"light_polarised": "at θ = 73° from z and φ = −91° from x", "field": "at θ = 87° from z and φ = −89° from x", "refractive_index": 2.17, "r_pm_per_V": 3.89, "electrons_part_pm_per_V": 1.16, "ions_part_pm_per_V": 2.73, "clamped_permittivity_along_the_field": 11.2, "vibrations_that_give_most": [{"frequency_cm-1": 869, "part_pm_per_V": 1.19, "kinetic_energy": "91% on O"}, {"frequency_cm-1": 697, "part_pm_per_V": 0.75, "kinetic_energy": "91% on O"}]}, "r_pm_per_V": {"r11": 6.24, "r53": 5.45, "r43": 4.12, "r22": 3.84, "r32": 1.25, "r31": 1.13, "r33": 0.72, "r21": -0.64, "r61": 0.58, "r52": -0.32, "r23": -0.31, "r12": -0.3, "r42": -0.27, "r51": -0.14, "r63": 0.13, "r62": 0.05, "r13": -0.04, "r41": 0.02}, "electrons_parts_pm_per_V": {"r11": 1.74, "r53": 0.57, "r43": 0.66, "r22": 1.18, "r32": 0.55, "r31": 0.49}, "ions_parts_pm_per_V": {"r11": 4.51, "r53": 4.88, "r43": 3.46, "r22": 2.66, "r32": 0.7, "r31": 0.64}, "refractive_indices_for_light_polarised": {"at θ = 83° from z and φ = 56° from x": 2.124, "at θ = 84° from z and φ = 147° from x": 2.186, "at θ = 9° from z and φ = −81° from x": 2.31}}, "structure": {"cell": {"a": 3.855, "b": 3.982, "c": 10.274, "alpha": 89.59, "beta": 79.19, "gamma": 89.85}, "sites": [["Nb", "1a", 0, 0, 0], ["Nb", "1a", 0.3686, 0.1323, 0.2625], ["Mo", "1a", 0.2764, 0.1532, 0.6317], ["O", "1a", 0.1059, 0.0658, 0.8135], ["O", "1a", 0.238, 0.5828, 0.6315], ["O", "1a", 0.2877, 0.0742, 0.4492], ["O", "1a", 0.3681, 0.5784, 0.2603], ["O", "1a", 0.4761, 0.0607, 0.0486], ["O", "1a", 0.7226, 0.0939, 0.6315], ["O", "1a", 0.8936, 0.072, 0.2135], ["O", "1a", 0.9983, 0.5542, 0.0014]], "relaxed_in": "r²SCAN", "starting_structure": "a calculated one from the Alexandria database"}, "ground_state": {"method": "r²SCAN", "program": "our DFT code", "energy_above_hull_meV_per_atom": 14, "magnetic_order": "none"}, "repeats": [{"of": "the Pockels tensor", "report": ["Pockels effect: ABINIT reaches it only in the LDA, so both programs were run in that, on the same structure. ABINIT has norm-conserving potentials. Their differences in the permittivity, the Born charges and the force constants were added to those in r²SCAN, and those in χ⁽²⁾ and the Raman tensors in proportion to these tensors' size.", "The largest r is then 7.73 pm/V, n³r is 82.3 pm/V, and n³r over the permittivity 3.53 pm/V.", "The repeat adds ABINIT's difference from our DFT code, which is known only in the LDA. So it tests neither our DFT code's nonlinear response in any other functional, nor our own scripts, which work out the figures for both codes."], "run_times": {"this_calculation": ["Our DFT code, LDA DFPT Raman tensors and χ⁽²⁾ with their ground state (11 atoms, 108 k-points, 400-point k-mesh for the density and further k-points of its own for the field's response): 2.4 min on 16 vCPUs (AMD EPYC).", "Our DFT code, LDA DFPT Γ-point phonons, permittivity and Born charges with their ground state (11 atoms, 112 k-points, further k-points of its own for the field's response): 56 s on 16 vCPUs (AMD EPYC)."]}}], "notes_on_the_results": {"notes": ["The electrons' response keeps r²SCAN's own gap, which is about 2.4 eV on its k-mesh, though a mesh can miss the band edges. The cell is clamped, as above its acoustic resonances, so the part that a piezoelectric strain adds is left out.", "The product n³r is largest for about the same light and field as r."]}, "run_times": {"this_property": ["Our DFT code, r²SCAN DFPT Raman tensors and χ⁽²⁾ with their ground state (11 atoms, 108 k-points, further k-points of its own for the field's response): 2.0 min on 16 vCPUs (AMD EPYC).", "Our DFT code, r²SCAN DFPT Γ-point phonons, permittivity and Born charges with their ground state (11 atoms, 112 k-points, further k-points of its own for the field's response): 43 s on 16 vCPUs (AMD EPYC).", "Together these used 43 vCPU-minutes."]}}